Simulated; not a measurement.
{"formula": "MoCrIr2", "space_group": "P4/mmm", "property": "Mössbauer parameters", "of": {"nucleus": "193Ir"}, "method": {"name": "r²SCAN", "program": "dft", "known_error": "These runs use the DFT code's usual PAW data, as the ground state did."}, "notes": ["The hyperfine field rests on the calculated magnetic order, leaves out its orbital and dipolar parts, which can be as large, and isn't given as a value. It has hardly been tested at this nucleus, and may be several times off.", "Spin–orbit coupling is left out, which can move the gradients at and beside Ir. In our tests it moved some heavy elements' by next to nothing, and Bi's in Bi₂Se₃ by over half.", "The gradients are those of the magnetic state, whose order, uneven filling of the orbitals or slight distortion can give a site a gradient or an asymmetry that the structure's symmetry forbids.", "The remaining notes are on the crystal's structure and ground state.", "r²SCAN puts the magnetic metals Cr, Fe and Co too low in energy beside many of their compounds, so one that has been made can seem unstable, most of all where that element is among its competing phases.", "r²SCAN can give a metal moments that are too large, or that the real one lacks, and can choose the wrong order."], "values": {"sites": {"Ir": {"isomer_shift_mm_per_s": 1.07, "quadrupole_splitting_mm_per_s": 1.21, "Vzz_1e21_V_per_m2": 7.87, "asymmetry": 0, "Vzz_axis": "along c", "contact_hyperfine_field_T": null}}}, "structure": {"cell": {"a": 2.748, "c": 7.539}, "sites": [["Mo", "1a", 0, 0, 0], ["Cr", "1b", 0, 0, 0.5], ["Ir", "2h", 0.5, 0.5, 0.2538]], "relaxed_in": "r²SCAN", "starting_structure": "a calculated one from the Alexandria database"}, "ground_state": {"method": "r²SCAN", "program": "dft", "energy_above_hull_meV_per_atom": 28, "magnetic_order": "antiferromagnetic"}, "notes_on_the_results": {"notes": ["The parameters are for atoms at rest. Velocities are for the γ ray of 73 keV. The splitting has the sign of eQVzz, for the ground level's tabulated quadrupole moment Q of +751 mb (Stone, IAEA, INDC(NDS)-0833, 2021).", "At Ir the calculation gives a contact hyperfine field of zero.", "By Löwdin's projections in the DFT code, Ir's d orbitals hold 7.90 electrons, and dxy + dx²−y² − (dxz + dyz)/2 − dz² is −0.02, with z along the axis of Vzz. These counts move charge from anions to cations, so they compare only between sites with like neighbours, and to about 0.03 electron. A positive imbalance makes Vzz more positive, but uneven p orbitals, which aren't counted, often outweigh it.", "The isomer shift is against Ir metal, from the density at the nucleus by a straight line that is fitted to the measured shifts of 7 sites. So few sites make the known error itself unsure, and five of them are complex ions, which we calculated in salts of our own choice."]}, "run_times": {"this_property": ["r²SCAN single point with electric field gradients (8 atoms, 3,388 k-points, spin-polarised): 98 s on 16 vCPUs (Intel Xeon).", "r²SCAN single point with electric field gradients on a coarser k-mesh as a check (8 atoms, 1,536 k-points, spin-polarised): 67 s on 4 vCPUs (Intel Xeon).", "r²SCAN single point (8 atoms, 810 k-points, spin-polarised): 76 s on 4 vCPUs (Intel Xeon).", "Together these used 36 vCPU-minutes."]}}